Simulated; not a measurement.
{"formula": "TiCo6Al", "space_group": "P4/mmm", "property": "electric field gradients and quadrupole couplings", "method": {"name": "r²SCAN", "program": "dft", "known_error": "In our tests on 74 crystals, none a known magnet or with a U, 83 quadrupole couplings lay typically 10% from the measured ones, but small ones can be far off, and in four salts with nearly degenerate d orbitals Fe's Mössbauer splittings were mostly 1.6 to 3 times too large."}, "notes": ["The gradients are for atoms at rest. Vzz is the tensor's principal value of largest size. A coupling is the size of eQVzz/h, for the isotope's tabulated quadrupole moment Q (Stone, IAEA, INDC(NDS)-0833, 2021). A site's number counts its element's sites in the structure's order.", "The gradients are those of the magnetic state, whose order, uneven filling of the orbitals or slight distortion can give a site a gradient or an asymmetry that the structure's symmetry forbids. Where it makes a site's atoms differ, the largest is given. An NQR line leaves out the hyperfine field of that order, which would split it.", "The remaining notes are on the crystal's structure and ground state.", "r²SCAN puts the magnetic metals Cr, Fe and Co too low in energy beside many of their compounds, so one that has been made can seem unstable, most of all where that element is among its competing phases.", "r²SCAN can give a metal moments that are too large, or that the real one lacks, and can choose the wrong order."], "caution": "Some of these results are doubtful; see the notes after them.", "values": {"sites": {"Ti": {"Vzz_1e21_V_per_m2": -0.02}, "Co1": {"Vzz_1e21_V_per_m2": -0.97, "asymmetry": 0.0, "isotope": "59Co", "quadrupole_coupling_size_MHz": 9.85, "highest_NQR_line_MHz": 2.11}, "Co2": {"Vzz_1e21_V_per_m2": 5.62, "asymmetry": 0.0, "isotope": "59Co", "quadrupole_coupling_size_MHz": 57.1, "highest_NQR_line_MHz": 12.2}, "Co3": {"Vzz_1e21_V_per_m2": 1.55, "asymmetry": 0.12, "isotope": "59Co", "quadrupole_coupling_size_MHz": 15.8, "highest_NQR_line_MHz": 3.38}, "Al": {"Vzz_1e21_V_per_m2": 0.06, "asymmetry": 0.0, "Vzz_axis": "along c", "isotope": "27Al", "quadrupole_coupling_size_MHz": 0.222, "highest_NQR_line_MHz": 0.066}}}, "structure": {"cell": {"a": 3.603, "c": 7.093}, "sites": [["Ti", "1a", 0, 0, 0], ["Co", "1c", 0.5, 0.5, 0], ["Co", "1d", 0.5, 0.5, 0.5], ["Co", "4i", 0, 0.5, 0.2537], ["Al", "1b", 0, 0, 0.5]], "relaxed_in": "r²SCAN", "starting_structure": "a guess, made by putting other elements into another crystal's structure, and relaxing or resizing it with learned potentials"}, "ground_state": {"method": "r²SCAN", "program": "dft", "energy_above_hull_meV_per_atom": 142, "magnetic_order": "ferrimagnetic"}, "notes_on_the_results": {"notes": ["At Al, a coarser mesh of k-points changes the gradient by 14%.", "By Löwdin's projections, Al's p orbital along the axis of Vzz holds 0.92 electrons, and the two across it 0.90 each on average. These counts move charge from anions to cations, so they compare only between sites with like neighbours, and to about 0.03 electron. In our tests an imbalance of under 0.2 electron followed the gradient poorly.", "At Ti, Co1, Co2 and Co3, a coarser mesh of k-points may change the gradient by up to a quarter, or by 0.04 × 10²¹ V/m² where it is small.", "At Ti the asymmetry comes out as 0.00, and 49Ti's coupling and highest NQR line as 0.12 and 0.026 MHz. Only Vzz is given as a value, and it shows only that the gradient is near zero, since in a metal so small a one may be mostly the k-mesh's noise."]}, "run_times": {"this_property": ["r²SCAN single point with electric field gradients, 2 runs (8 atoms, spin-polarised): 48 s (1,944 k-points) and 82 s (4,096 k-points) on 16 vCPUs (AMD EPYC).", "r²SCAN single point (8 atoms, 968 k-points, spin-polarised): 77 s on 4 vCPUs (AMD EPYC).", "Together these used 40 vCPU-minutes."]}}